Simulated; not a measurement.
{"formula": "Ag2CuMgF6", "space_group": "P2_1/c", "property": "a calculation that gave no result", "of": {"calculation": "magnetocrystalline anisotropy", "settings": {"functional": "r2SCAN", "self-consistent": false}}, "method": {"name": "magnetocrystalline anisotropy, for the crystal as relaxed in r²SCAN+U (U = 3 eV on Cu)", "program": "dft"}, "notes": ["The remaining notes are on the crystal's structure and ground state.", "In our tests on five chlorides and bromides, the gap in r²SCAN with a U was up to 1.5 eV too narrow. We have tested no fluoride, whose gap may be several eV too narrow.", "r²SCAN+U can choose the wrong magnetic order, or give one to a crystal that really has none.", "Where Cu is beyond divalent, the gap and the moments can be false: r²SCAN with a U gave both to LaCuO₃, whose films are paramagnetic metals (Wang et al., arXiv:2504.07369, 2025)."], "caution": "The crystal's structure or ground state is in some doubt; see the notes after the results.", "structure": {"cell": {"a": 5.632, "b": 5.654, "c": 9.422, "beta": 126.17}, "sites": [["Ag", "4e", 0.2567, 0.0277, 0.7504], ["Cu", "2a", 0, 0, 0], ["Mg", "2d", 0.5, 0, 0.5], ["F", "4e", 0.1713, 0.011, 0.2435], ["F", "4e", 0.2636, 0.7113, 0.0385], ["F", "4e", 0.3274, 0.2242, 0.0369]], "relaxed_in": "r²SCAN+U (U = 3 eV on Cu)", "starting_structure": "a calculated one from the Alexandria database"}, "ground_state": {"method": "r²SCAN+U", "program": "dft", "energy_above_hull_meV_per_atom": 12, "magnetic_order": "antiferromagnetic", "kind_of_order_is_decided_in_this_method": false}, "notes_on_the_results": {"notes": ["The anisotropy is not settled, since second variation couldn't be solved, and self-consistent runs alone aren't made for an order of so low a symmetry. The finest k-mesh has 40 points, with a smearing of 0.05 eV.", "The remaining notes are on the crystal's structure and ground state.", "The magnetic order is undecided, since the lowest states are too close to rank with confidence.", "The gap depends on the order: in r²SCAN+U and on the same k-points, another state, with a net moment of 1.0 μB per formula unit, has a gap that is 0.10 eV narrower."]}, "run_times": {"this_calculation": ["r²SCAN single point with force-theorem magnetic anisotropy, stopped by an error (20 atoms, 40 k-points, spin-polarised): 37 s on 16 vCPUs (AMD EPYC).", "r²SCAN single point (20 atoms, 40 k-points, spin-polarised): 21 s on 16 vCPUs (AMD EPYC).", "pymatgen, Ewald sums of magnetic dipoles: 2 s on 4 vCPUs (Intel Xeon).", "Together these used 16 vCPU-minutes."]}}